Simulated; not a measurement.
{"formula": "C5H8N12O5", "space_group": "P-1", "property": "band gap", "method": {"name": "HSE06, without phonons or spin–orbit coupling, but for the values that name the coupling", "program": "dft", "known_error": ""}, "notes": ["HSE06's band edges were sought on its k-mesh, at points where the ground state's bands lie at or near their edges, and where its own levels pointed to a narrower gap. So a place that symmetry doesn't fix is usually taken from those bands, and is only rough.", "Coordinates of k are in the reciprocal axes of the conventional cell."], "structure": {"cell": {"a": 6.99, "b": 7.415, "c": 12.469, "alpha": 76.47, "beta": 72.37, "gamma": 66.78}, "sites": [["C", "2i", 0.037, 0.4346, 0.3536], ["C", "2i", 0.1625, 0.6292, 0.7154], ["C", "2i", 0.2574, 0.7462, 0.7464], ["C", "2i", 0.4301, 0.4854, 0.1502], ["C", "2i", 0.4296, 0.695, 0.8], ["H", "2i", 0.054, 0.2555, 0.9795], ["H", "2i", 0.1626, 0.976, 0.3772], ["H", "2i", 0.1989, 0.7293, 0.3971], ["H", "2i", 0.2171, 0.2926, 0.0462], ["H", "2i", 0.2444, 0.0613, 0.0316], ["H", "2i", 0.314, 0.221, 0.919], ["H", "2i", 0.3611, 0.8183, 0.2927], ["H", "2i", 0.3732, 0.8039, 0.4266], ["O", "2i", 0.0783, 0.3941, 0.7003], ["O", "2i", 0.2823, 0.1437, 0.4744], ["O", "2i", 0.2811, 0.0221, 0.7543], ["O", "2i", 0.4275, 0.3478, 0.4872], ["O", "2i", 0.4417, 0.0812, 0.1612], ["N", "2i", 0.0111, 0.7171, 0.6529], ["N", "2i", 0.1742, 0.4647, 0.3967], ["N", "2i", 0.1732, 0.9388, 0.7215], ["N", "2i", 0.1981, 0.6781, 0.0602], ["N", "2i", 0.2099, 0.4384, 0.7463], ["N", "2i", 0.206, 0.2078, 0.9947], ["N", "2i", 0.2718, 0.8339, 0.3743], ["N", "2i", 0.2809, 0.7853, 0.0895], ["N", "2i", 0.2875, 0.4882, 0.0972], ["N", "2i", 0.2969, 0.3091, 0.4548], ["N", "2i", 0.4278, 0.6682, 0.1468], ["N", "2i", 0.445, 0.8672, 0.8037]], "relaxed_in": "r²SCAN+rVV10", "starting_structure": "a measured one from the Crystallography Open Database"}, "values": {"band_gap_eV": 3.91, "gap_type": "indirect", "valence_top_at": "zone-boundary point k = (0.5, 0, 0)", "conduction_bottom_at": "zone-boundary point k = (0, 0.5, 0)", "least_direct_gap_eV": 3.97, "least_direct_gap_at": "near k = (0, 0.33, 0.56)", "band_gap_with_spin_orbit_eV": 3.91}, "ground_state": {"method": "r²SCAN+rVV10", "program": "dft", "energy_above_hull_meV_per_atom": 467, "band_gap_eV": 3.03, "magnetic_order": "none"}, "notes_on_the_results": {"notes": ["Spin–orbit coupling doesn't change the gap in r²SCAN on this structure, and so is taken not to change HSE06's.", "The remaining notes are on the crystal's structure and ground state.", "Its volume ends 6% smaller than in the measured structure from which it began. The calculation leaves out thermal and zero-point expansion."]}, "run_times": {"this_property": ["HSE06 single point with band energies (60 atoms, 12 k-points, bands at 7 k-points): 41 s on 16 vCPUs (Intel Xeon).", "r²SCAN single point, 2 runs (60 atoms): 7 s (18 k-points) and 39 s (80 k-points) on 16 vCPUs.", "r²SCAN single point with band energies, 2 runs (60 atoms, 18 k-points): 19 s (bands at 89 k-points) and 30 s (bands at 74 k-points) on 16 vCPUs.", "r²SCAN+SOC single point with band energies (60 atoms, 18 k-points, with a search for the band edges over many further k-points): 26 s on 16 vCPUs (Intel Xeon).", "Together these used 43 vCPU-minutes.", "Of these, the runs added for a study of the band edges with spin–orbit coupling (methods run: r²SCAN, r²SCAN+SOC) used 32 vCPU-minutes.", "A calculation may also rest on runs that weren't added for it."]}}